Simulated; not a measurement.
{"formula": "Rb3InNp3S8", "space_group": "R-3m", "property": "magnetic ground state among collinear orders", "method": {"name": "r²SCAN+rVV10", "program": "dft", "known_error": "On compounds of Ce, Yb and the actinides in our tests, it told rightly whether a magnet has a net moment or is an antiferromagnet in 29 of 41, and gave moments to 30 of 43 that have no magnetic order."}, "notes": ["The moments are spins alone, and a site's is that within a sphere whose radius is about 0.4 of its atom's shortest bond.", "A label such as S1 counts that element's sites, in the structure's order.", "The values with spin–orbit coupling rest on a further run, with no atom moved and the spins started along c. All the others leave it out. A small change in an actinide's spin doesn't show that the coupling matters little.", "The polarisation is averaged over about 0.1 eV.", "A partly filled 5f shell has several states in r²SCAN, and a calculation can end in one that is up to 0.1 eV per atom above the lowest, with another gap and another ranking of the magnetic orders.", "The moments on neptunium are the spins alone, without the orbital moment, which opposes the spin and is usually as large or larger. The real moments on neptunium, and their order, may be quite different, or they may vanish.", "r²SCAN+rVV10 can give a metal moments that are too large, or that the real one lacks, and can choose the wrong order."], "caution": "Some of these results are doubtful; see the notes after them.", "values": {"magnetic_order": "ferromagnetic", "kind_of_order_is_decided_in_this_method": false, "net_moment_μB_per_formula_unit": 11.0, "magnetisation_T": 0.29, "site_moments_μB": {"Np": 3.43, "S1": -0.05, "S2": -0.04}, "spin_polarisation_at_fermi_level_percent": 100, "whole_band_gap_of_the_insulating_spin_eV": 2.09, "with_spin_orbit": {"sizes_of_spin_moments_μB": {"Np": 3.27}, "net_spin_moment_μB_per_formula_unit": 10.61}, "without_it_on_the_same_k_points": {"sizes_of_spin_moments_μB": {"Np": 3.43}, "net_spin_moment_μB_per_formula_unit": 11.0}, "list_of_orders": [{"order": "parallel spins", "energy_meV_per_magnetic_atom": 0}, {"order": "spins opposed in none of the Np–Np pairs at 4.03 Å and all at 8.11 Å", "energy_meV_per_magnetic_atom": 0.0}, {"order": "spins opposed in 1/3 of the Np–Np pairs at 4.03 Å and 2/3 at 8.11 Å", "energy_meV_per_magnetic_atom": 33}, {"order": "spins opposed in 1/3 of the Np–Np pairs at 4.03 Å and 5/6 at 8.11 Å", "energy_meV_per_magnetic_atom": 35}]}, "structure": {"cell": {"a": 8.056, "c": 23.299}, "sites": [["Rb", "9d", 0.5, 0, 0.5], ["In", "3a", 0, 0, 0], ["Np", "9e", 0.5, 0, 0], ["S", "6c", 0, 0, 0.2682], ["S", "18h", 0.1623, 0.8377, 0.0633]], "relaxed_in": "r²SCAN+rVV10", "starting_structure": "a calculated one from the Alexandria database"}, "ground_state": {"method": "r²SCAN+rVV10", "program": "dft", "energy_above_hull_meV_per_atom": 50}, "notes_on_the_results": {"notes": ["By their coarse meshes of k-points, the list's energies can be several meV off.", "The magnetic order is undecided, since the lowest states are too close to rank with confidence. One of them has opposed spins and no net moment, and the values are for another.", "This is the lowest state found from six collinear starts. The list's distances and energies, per Np, are from rougher runs with fewer k-points, on the structure relaxed from parallel spins. With the full k-points, and relaxed only where that promised a gain, the best other state lies 0.1 meV per Np higher. The list leaves out further states, from +45 up.", "It is a half-metal, with its gap in the minority spin. r²SCAN puts the filled 5f levels of neptunium too high and the empty ones too low, which can close a gap, and then makes its magnetic order and spin polarisation unreliable."]}}